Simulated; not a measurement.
{"formula": "Pb2SeI2", "space_group": "R-3m", "property": "spin–orbit splittings at the band edges", "method": {"name": "r²SCAN with spin–orbit coupling", "program": "dft", "known_error": "In our tests on 11 semiconductors with no atom heavier than tellurium, r²SCAN's split-off energies were typically 5% under the measured ones (in Carrier and Wei, arXiv:cond-mat/0403409), while its gaps are usually too narrow, and its spin splittings have had only one test against measurement (Sakano et al., arXiv:1205.3005)."}, "notes": ["The bands, and so the gap, were made self-consistent with spin–orbit coupling, with no atom moved.", "The crystal has an inversion, which with time reversal keeps every level twofold, so no band's spins are split.", "The remaining notes are on the crystal's structure and ground state.", "Without spin–orbit coupling, the gap in r²SCAN+rVV10 of a compound of Pb, Bi or Po can be far wider than the real one, as it is in PbTe and Bi₂Te₃.", "With spin–orbit coupling a gap in r²SCAN+rVV10 is usually too narrow, so it needn't be nearer the real one than the gap without."], "values": {"r²SCAN_gap_without_the_coupling_eV": 1.65, "r²SCAN_gap_with_the_coupling_eV": 0.94, "valence_top_at": "Γ", "conduction_bottom_at": "Γ", "valence_spin_splitting_meV": 0, "valence_spin_splitting_coefficient_α_eV_Å": 0, "conduction_spin_splitting_meV": 0, "conduction_spin_splitting_coefficient_α_eV_Å": 0}, "structure": {"cell": {"a": 4.444, "c": 31.991}, "sites": [["Pb", "6c", 0, 0, 0.3872], ["Se", "3a", 0, 0, 0], ["I", "6c", 0, 0, 0.2185]], "relaxed_in": "r²SCAN+rVV10", "starting_structure": "a calculated one, made by putting other elements into a structure from the Materials Project or the Crystallography Open Database and relaxing it with the learned potential PET-OMat"}, "ground_state": {"method": "r²SCAN+rVV10", "program": "dft", "energy_above_hull_meV_per_atom": 8, "magnetic_order": "none"}, "notes_on_the_results": {"notes": ["Without the coupling, neither edge is a threefold level that lies clear of the other bands, so no split-off energy is given."]}, "run_times": {"this_property": ["r²SCAN single point, 2 runs (5 atoms): 5 s (50 k-points) and 8 s (338 k-points) on 4 vCPUs (AMD EPYC).", "r²SCAN single point with band energies, 2 runs (5 atoms, 50 k-points): 8 s (bands at 7 k-points) and 9 s (bands at 48 k-points) on 4 vCPUs.", "r²SCAN+SOC single point with band energies (5 atoms, 50 k-points, with a search for the band edges over many further k-points): 8 s on 16 vCPUs (AMD EPYC).", "Together these used 4.1 vCPU-minutes."]}}